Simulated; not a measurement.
{"step": "SiH2Cl2* → SiHCl2* + H*", "covered_by": "PF3*, 7 in the cell, or 4.4 a nm²", "face": "PtSi(011)", "about": "Part of a network of reactions for the thermal atomic layer deposition of PtSi on itself. The slab was cut from the crystal at rev-vdW-DF2's lattice (a = 5.657, b = 3.626, c = 5.967 Å), and is 8.2 Å thick, with its lowest 50% of atoms held and Si outermost. In rev-vdW-DF2 it had the lowest surface energy of 37 endings of 9 low-index faces that aren't polar, each in its smallest cell, at chemical potentials midway between those of the film's equilibria with its two neighbouring solids. In rev-vdW-DF2's tests of this slab with Cl, CO and an adatom, a finer k-mesh than the energies' moved an energy of adsorption by up to 0.02 eV (1.4%), and more held layers by 0.11 eV (9.7%), where the percentages are of those energies' mean size.", "method": "Plane-wave PAW DFT in our DFT code. rev-vdW-DF2 made the structures and vibrations, from starts that learned potentials proposed, and r²SCAN+rVV10, optB88-vdW and RPBE are single points on those structures. optB88-vdW is close kin to rev-vdW-DF2, so their agreement shows little. RPBE has no dispersion, so it binds large fragments too weakly, to the slab and to each other. A star marks what is adsorbed. Energies are electronic, with no zero-point energy unless they say so. PET-MAD ran with D3 dispersion. The slab is Pt48Si48, with its lowest 48 atoms held, in a cell of 1.58 nm² by 27.5 Å, with a dipole correction. Its k-mesh is 2×2 shifted for structures and 2×2 shifted for energies, which are extrapolated from a Gaussian smearing of 0.2 eV. Each energy had a search for lower electronic states. rev-vdW-DF2's also tested for a magnet, and the other methods have spin only where it found one. In a bond or a structure the slab's atoms are marked (s) and the layer's (l), and z is from the slab's highest atom under the layer alone. Atoms count as bonded within 1.22 times the sum of their covalent radii plus 0.1 Å, and hollows of different stacking aren't told apart. Wavenumbers are with the slab held still, so by the reduced mass the stretch of a bond to one of its atoms is too low, by up to about half where that atom is much the lighter. The layer is held still too, so the stretch of a heavy atom's bond to one of its light atoms can be several times too low. The layer's copies are spectators, and whatever the equation names is added to them. Every structure has that same count, which stay whole on the slab but are arranged anew, and its energy is taken against the layer alone, as its own search arranged it, which needn't be the lowest way. What is added can squeeze the spectators into the rest of a small cell, which can cost more than on a wide face at this coverage. Only a metal atom that is added, bare or in a complex, may bond to spectators, and not if one of its ligands is their like. Any other bond to one counts as another species, and so as another step. Whether such a layer would form, or last at a process's temperature, isn't tested here. Each reactant and product is at its lowest found, in a cell of its own with the whole layer. But SiH2Cl2* was sought by landing the free molecule, so a lower form may lie behind a barrier. A path may pass through such a form, and the values still count from the given one.", "the_layer_alone_in_rev-vdW-DF2": {"copies_by_their_bonds": {"P to 1 Pt": 3, "P to 1 Si": 2, "P to 2 Si": 2}}, "search": "The learned potential PET-MAD began 18 scans and 40 guesses with the bonds half made, tried tops in 112 further arrangements of the spectators, and refined the lowest. DFT tried 3 of its lowest paths, and a lower one may exist. Moves between sites, of the spectators too, are taken to be faster than the step.", "known_errors": ["Against 15 barriers of small molecules on Ru, Rh, Ir and NiAl, derived from measurements (three are those of functionals that match molecular beams, one of them RPBE), the mean absolute error was 0.41 eV (46% of the mean size) in rev-vdW-DF2, 0.50 (55%) in r²SCAN+rVV10, 0.35 (39%) in optB88-vdW and 0.16 (18%) in RPBE. On average rev-vdW-DF2 put the 7 from the gas 0.56 eV (77%) too low, the 5 splittings on the surface 0.29 eV (31%) too low and the 3 recombinations 0.28 eV (22%) too high. In rev-vdW-DF2, 29 differences between them of over 0.2 eV (0.87 on average) were 58% off, and 86% had the right sign. So rev-vdW-DF2 missed our pass mark (0.2 eV and 25%, with differences under 50% off and 85% right in sign). RPBE met it. Trends between faces are barely tested. No measured case had a halogen, a precursor or a large ligand, or was on Mo or a silicide.", "That check is of clean faces. Among spectators only two values were checked, water's binding among O on Ru and CO's barrier to burning among O on Rh (with 0.44 of a layer, against the measured 0.5), and the mean absolute error was 0.18 eV (20% of the mean size) in rev-vdW-DF2, 0.33 (37%) in r²SCAN+rVV10, 0.18 (21%) in optB88-vdW and 0.27 (30%) in RPBE. These are too few for a pass.", "A lower arrangement may exist. A fragment that is no step's reactant has seldom had such a start.", "Of 161 random states and tops on covered faces, a search twice as long from another seed found one lower by over 0.1 eV for 29 (18%), by 1.12 eV at most, and only a higher one for 25. It found one for 1 of the 2 that had none.", "In 14 random cases with no spin in the narrower cells, VASP's r²SCAN+rVV10 gave the saddles' heights over their two ends within 0.008 eV of this program's on average (1.0% of their mean size), and 0.04 eV at worst."], "outcome": "The top is a saddle that was converged on DFT's forces, with a negative curvature along its mode. DFT relaxations from its two sides gave the structures before and after it. Those could stop at 0.05 eV/Å, so either may be a shelf and no true minimum.", "top_above_the_reactants_eV": {"covered": {"rev-vdW-DF2": 0.92, "r²SCAN+rVV10": 0.78, "optB88-vdW": 0.91, "RPBE": 1.96, "range": "1.18 eV, 103% of their mean size (0.14 eV without RPBE)"}, "clean": {"rev-vdW-DF2": 0.33, "r²SCAN+rVV10": 0.31, "optB88-vdW": 0.4, "RPBE": 0.34}}, "top_above_the_free_molecule_eV": {"covered": {"r²SCAN+rVV10": 0.49, "optB88-vdW": 0.54, "RPBE": 2.06, "signs": "agree"}, "clean": {"rev-vdW-DF2": -0.03, "r²SCAN+rVV10": -0.1, "optB88-vdW": -0.06, "RPBE": 0.56}}, "top_above_the_products_eV": {"covered": {"rev-vdW-DF2": 1.84, "r²SCAN+rVV10": 2.01, "optB88-vdW": 1.94, "RPBE": 1.82, "range": "0.19 eV, 10% of their mean size (0.17 eV without RPBE)"}, "clean": {"rev-vdW-DF2": 1.65, "r²SCAN+rVV10": 1.91, "optB88-vdW": 1.65, "RPBE": 1.65}}, "reaction_energy_eV": {"covered": {"rev-vdW-DF2": -0.92, "r²SCAN+rVV10": -1.23, "optB88-vdW": -1.03, "RPBE": 0.15, "range": "1.38 eV, 166% of their mean size (0.31 eV without RPBE)", "signs": "differ, but only by RPBE's"}, "clean": {"rev-vdW-DF2": -1.32, "r²SCAN+rVV10": -1.6, "optB88-vdW": -1.26, "RPBE": -1.31}}, "rise_of_the_top_from_the_clean_face_eV": {"r²SCAN+rVV10": 0.59, "optB88-vdW": 0.61, "RPBE": 1.5, "signs": "agree"}, "rates": {"about": "By transition-state theory, at kT/h over the highest in free energy of the top and the two sides, with no tunnelling, diffusion or count of equivalent paths. Where two fragments meet, a constant is per site, and is to be multiplied by both coverages. The adsorbate's atoms vibrate harmonically on a rigid slab, with imaginary modes and those under 50 cm⁻¹ raised to that, which understates the entropy of what is loosely bound. They leave out the layer's own vibrations and the entropy of its arrangements.", "°C": [200, 300, 400], "forward": {"rev-vdW-DF2_zero_point_change_to_the_top_eV": -0.08, "rev-vdW-DF2_prefactor_over_the_top_at_300_°C_per_s": "3.1e+11", "log10_rate_constant_per_s": {"rev-vdW-DF2": [2.6, 4.1, 5.2], "r²SCAN+rVV10": [4.0, 5.3, 6.3], "optB88-vdW": [2.6, 4.2, 5.3], "RPBE": [-8.6, -5.1, -2.6], "range": [12.6, 10.4, 8.9], "range_without_RPBE": [1.4, 1.2, 1.1]}}, "backward": {"rev-vdW-DF2_zero_point_change_to_the_top_eV": -0.07, "rev-vdW-DF2_prefactor_over_the_top_at_300_°C_per_s": "7.6e+12", "log10_rate_constant_per_s": {"rev-vdW-DF2": [-6.0, -2.7, -0.4], "r²SCAN+rVV10": [-7.8, -4.2, -1.6], "optB88-vdW": [-7.1, -3.6, -1.1], "RPBE": [-5.8, -2.5, -0.2], "range": [2.0, 1.7, 1.4], "range_without_RPBE": [1.8, 1.5, 1.2]}}, "from_the_gas": {"about": "Of an ideal gas that is trapped at every collision, and then either leaves or takes this step, on 15 sites a nm². It assumes a free way to where the path begins, which may be a ready hole in the layer, so the real chance may be orders of magnitude lower.", "collisions_per_site_and_s_at_10_Pa": [8000.0, 7300.0, 6700.0], "log10_chance_per_collision_if_the_way_in_is_free": {"rev-vdW-DF2": [-11.1, -9.8, -8.8], "r²SCAN+rVV10": [-9.2, -8.2, -7.5], "optB88-vdW": [-9.8, -8.7, -7.9], "RPBE": [-25.9, -22.0, -19.2], "range": [16.7, 13.8, 11.7], "range_without_RPBE": [1.9, 1.6, 1.3]}}}, "in_rev-vdW-DF2": {"apart": {"SiH2Cl2*": "it lies clear of the slab", "SiHCl2*": "Si to 1 Si", "H*": "H to 1 Si"}, "along_the_path": {"before": {"eV_against_the_top_on_the_structures_mesh": -0.58, "parting_Si2–H4_Å": 1.49, "bonded": "it lies clear of the slab"}, "top": {"eV_against_the_top_on_the_structures_mesh": 0.0, "parting_Si2–H4_Å": 1.65, "bonded": "H to 1 Si"}, "after": {"eV_against_the_top_on_the_structures_mesh": -1.49, "parting_Si2–H4_Å": 3.46, "bonded": "Si to 1 Si; H to 1 Si"}}, "at_the_top": {"bonds_to_the_slab_Å": {"H4–Si(s)": [1.87]}, "own_bonds_Å": {"Cl1–Si2": 2.09, "Si2–H3": 1.49, "Si2–H4": 1.65, "Si2–Cl5": 2.06}, "bader_charge_e": -0.18, "bader_charges_e": {"Cl1": -0.72, "Si2": 2.37, "H3": -0.61, "H4": -0.5, "Cl5": -0.72}, "work_function_eV": {"the_layer_alone": 4.98, "with_it": 5.32}, "wavenumbers_cm-1": "332i 64 67 75 91 102 195 388 529 537 663 776 857 1256 2167", "to_the_nearest_spectators_Å": ["Cl5–F(l) 3.01", "Cl1–F(l) 3.02", "Si2–F(l) 3.12"], "structure_Å": "Cl1 0.00 0.00 3.06; Si2 1.94 0.64 2.62; H3 2.02 1.85 3.48; H4 2.80 1.24 1.35; Cl5 3.28 -0.68 3.47; Si(s) 3.69 1.85 -0.17; F(l) 5.85 -1.97 2.58; F(l) -2.88 0.29 2.20; F(l) 0.98 3.49 1.80"}}, "doubts": ["Some of these results are doubtful; see the notes after them."], "notes_on_the_results": {"doubts": ["SiHCl2*, with the layer, moves an atom of the slab by about 1.59 Å, so it doesn't simply lie on the face as that was cut.", "In rev-vdW-DF2 3 of 4 starts of SiHCl2* didn't stay as they were. The lowest of those bonded to a spectator, or changed or pushed off one, 0.88 eV below the given state, which may be short-lived.", "H*, with the layer, moves an atom of the slab by about 1.25 Å, so it doesn't simply lie on the face as that was cut."]}, "run_times": ["a search for a fragment's layers with the learned potential PET-MAD (144 atoms): 4,446 s on 16 vCPUs (AMD EPYC).", "anneals by molecular dynamics, and relaxations with a learned potential, and not DFT (124 atoms): 162 s on one shared H100.", "relaxations with a learned potential, and not DFT (124 atoms): 2 s on one shared H100.", "rev-vdW-DF2 relaxation of a slab in our DFT code, 5 runs (124 atoms): 294 to 416 s each on 16 vCPUs (AMD EPYC, Intel Xeon).", "rev-vdW-DF2 single point on a slab in our DFT code, with a search for lower electronic states, 4 runs (124 to 129 atoms): 66 to 763 s each on 16 vCPUs (AMD EPYC, Intel Xeon).", "a search for a fragment's poses with the learned potential PET-MAD (101 atoms): 426 s on 16 vCPUs (Intel Xeon).", "a search for a step's saddles with the learned potential PET-MAD, 2 runs (101 to 129 atoms): 1,061 to 2,370 s each on 16 vCPUs (AMD EPYC).", "a search for a fragment's poses among spectators with the learned potential PET-MAD (129 atoms): 754 s on 16 vCPUs (AMD EPYC).", "rev-vdW-DF2 search for a saddle and its ends in our DFT code, with the learned potential PET-MAD choosing the steps (129 atoms): 12,417 s on 16 vCPUs (Intel Xeon).", "r²SCAN+rVV10 single point on a slab in our DFT code, with a search for lower electronic states, 2 runs (124 to 129 atoms): 622 to 713 s each on 16 vCPUs (Intel Xeon).", "optB88-vdW single point on a slab in our DFT code, with a search for lower electronic states, 2 runs (124 to 129 atoms): 120 to 194 s each on 16 vCPUs (Intel Xeon).", "RPBE single point on a slab in our DFT code, with a search for lower electronic states, 2 runs (124 to 129 atoms): 39 to 209 s each on 16 vCPUs (AMD EPYC, Intel Xeon).", "rev-vdW-DF2 force constants of an adsorbate by finite differences in our DFT code (129 atoms): 1,324 s on 16 vCPUs (Intel Xeon)."]}